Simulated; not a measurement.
{"fragment": "Ta(CO)2", "formula": "TaC2O2", "face": "TaSi₂(10-12)", "about": "Part of a network of reactions for the thermal atomic layer deposition of TaSi2 on itself. The slab was cut from the crystal at rev-vdW-DF2's lattice (a = 4.800, c = 6.586 Å), and is 7.6 Å thick, with its lowest 52% of atoms held and Si outermost. In rev-vdW-DF2 it had the lowest surface energy of 24 endings of 6 low-index faces that aren't polar, each in its smallest cell, at chemical potentials midway between those of the film's equilibria with its two neighbouring solids. In rev-vdW-DF2's tests of this slab with Cl, CO and an adatom, a finer k-mesh than the energies' moved an energy of adsorption by up to 0.009 eV (0.6%), a wider cell (where the site was the same) by 0.01 eV (0.7%), and more held layers by 0.06 eV (3.8%), where the percentages are of those energies' mean size.", "method": "Plane-wave PAW DFT. rev-vdW-DF2 made the structures and vibrations, from starts that learned potentials proposed, and r²SCAN+rVV10, optB88-vdW and RPBE are single points on those structures. optB88-vdW is close kin to rev-vdW-DF2, so their agreement shows little, and RPBE has no dispersion, so it binds large fragments too weakly. A star marks what is adsorbed. Each fragment is alone in its cell on a clean face, where a film that grows is crowded and rough. Energies are electronic, with no zero-point energy unless they say so. The slab is Ta27Si60, with its lowest 45 atoms held, in a cell of 1.53 nm² by 25 Å, with a dipole correction. Its k-mesh is 2×2 shifted for structures and 3×3 shifted for energies, which are extrapolated from a Gaussian smearing of 0.2 eV. Each energy had a search for lower electronic states. rev-vdW-DF2's also tested for a magnet, and the other methods have spin only where it found one. Free molecules and solids were relaxed in rev-vdW-DF2 too, in cells and meshes of their own, and each method has one cutoff for them and the slab. Atoms count as bonded within 1.22 times the sum of their covalent radii plus 0.1 Å, and hollows of different stacking aren't told apart. Wavenumbers are with the slab held still, so by the reduced mass the stretch of a bond to one of its atoms is too low, by up to about half where that atom is much the lighter.", "search": "The learned potential PET-MAD relaxed 64 starts, which were made by docking it at random sites. It then tried 32 changes to the lowest. Another learned potential relaxed 96 more starts. DFT relaxed 5 of the proposed structures.", "known_errors": ["Against 9 binding energies of H, O and small molecules on Ru, Rh and Ir, derived from measurements, the mean absolute error was 0.33 eV (29% of the mean size) in rev-vdW-DF2, 0.49 (43%) in r²SCAN+rVV10, 0.33 (29%) in optB88-vdW and 0.29 (25%) in RPBE. In rev-vdW-DF2, all of them were too strong. RPBE's error is mostly that of NH₃ and two alkanes, which it binds too weakly or not at all. In rev-vdW-DF2, 7 differences between them of over 0.2 eV (0.61 on average) were 25% off, and 100% had the right sign. So rev-vdW-DF2 missed our pass mark (0.2 eV and 25%, with differences under 50% off and 85% right in sign). Trends between faces are barely tested. No measured case had a halogen, a precursor or a large ligand, or was on Mo or a compound.", "In all 26 whole reactions that were checked against tabulated enthalpies (of metal halides, carbonyls and RuO₄), all four methods put the way from the gaseous precursor to the film too far uphill, by a mean 1.6 to 1.9 eV a molecule (47% to 57% of the mean size). Their spread doesn't show this error, and how it's shared among the steps is unknown.", "A random 75 early fragments were searched again, about three times as hard and from another seed. In rev-vdW-DF2 that found a state over 0.1 eV lower (3% of a mean formation energy) in 6 of them, by at most 0.8 eV. The larger ones among them had had about 50 to 65 starts on PET-MAD, where later ones have 112."], "first_starts_that_became_something_else_on_PET-MAD": {"TaOC(CO)*": 2}, "formation_energy_eV": {"reaction": "Ta(solid) + 2 CH4(g) + 2 H2O(g) → Ta(CO)2* + 6 H2(g)", "rev-vdW-DF2": 2.82, "r²SCAN+rVV10": 3.25, "optB88-vdW": 2.66, "RPBE": 3.26, "range": "0.60 eV, 20% of their mean size (0.59 eV without RPBE)", "signs": "agree"}, "in_rev-vdW-DF2": {"bonded": "Ta to 5 Si and 2 Ta", "bonds_to_the_slab_Å": {"Ta1–Si(s)": [2.55, 2.61, 2.69, 2.69, 2.7], "Ta1–Ta(s)": [3.17, 3.21]}, "own_bonds_Å": {"Ta1–C2": 2.12, "C2–O3": 1.16, "Ta1–C4": 2.1, "C4–O5": 1.16}, "bader_charge_e": 0.38, "bader_charges_e": {"Ta1": 1.12, "C2": 0.74, "O3": -1.09, "C4": 0.71, "O5": -1.1}, "work_function_eV": {"clean": 4.94, "with_it": 5.08}, "d_band_centre_of_the_bonded_atoms_when_clean_eV": 0.62, "largest_move_of_a_slab_atom_Å": 0.35, "wavenumbers_cm-1": "41 47 55 76 97 126 144 363 371 385 401 406 452 1925 1964", "poses_and_their_eV_above_it_on_the_structures_mesh": [["Ta to 5 Si and 2 Ta", 0.0], ["Ta to 3 Si and 3 Ta; C to 1 Ta", 0.07]], "structure_Å": "Ta1 0.00 0.00 0.88; C2 -1.38 -0.16 2.48; O3 -2.14 -0.24 3.35; C4 1.39 -0.97 2.13; O5 2.16 -1.52 2.80; Si(s) -0.21 0.14 -1.66; Ta(s) -2.61 -0.77 -0.75; Ta(s) 0.56 2.69 -0.77; Si(s) 1.68 -1.42 -0.69; Si(s) -0.72 -2.43 -0.01; Si(s) 2.35 0.99 0.01; Si(s) -1.83 1.69 0.09"}, "run_times": ["a search for a fragment's poses with the learned potential PET-MAD (92 atoms): 549 s on 16 vCPUs (AMD EPYC).", "relaxations with a learned potential, and not DFT (92 atoms): 13 s on one shared H100.", "rev-vdW-DF2 relaxation of a slab, 6 runs (87 to 92 atoms): 36 to 998 s each on 16 vCPUs (AMD EPYC, Intel Xeon).", "rev-vdW-DF2 single point on a slab, with a search for lower electronic states, 4 runs (87 to 92 atoms): 24 to 853 s each on 16 vCPUs (AMD EPYC, Intel Xeon).", "r²SCAN+rVV10 single point on a slab, with a search for lower electronic states, 2 runs (87 to 92 atoms): 135 to 194 s each on 16 vCPUs (AMD EPYC).", "optB88-vdW single point on a slab, with a search for lower electronic states, 2 runs (87 to 92 atoms): 43 to 127 s each on 16 vCPUs (AMD EPYC, Intel Xeon).", "RPBE single point on a slab, with a search for lower electronic states, 2 runs (87 to 92 atoms): 48 to 88 s each on 16 vCPUs (AMD EPYC, Intel Xeon).", "rev-vdW-DF2 force constants of an adsorbate by finite differences in the DFT code (92 atoms): 1,348 s on 16 vCPUs (Intel Xeon)."]}